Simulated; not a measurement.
{"formula": "Na2In2Te3Se", "space_group": "C2", "property": "spin–orbit splittings at the band edges", "method": {"name": "r²SCAN with spin–orbit coupling", "program": "dft", "known_error": "In our tests on 11 semiconductors with no atom heavier than tellurium, r²SCAN's split-off energies were typically 5% under the measured ones (in Carrier and Wei, arXiv:cond-mat/0403409), while its gaps are usually too narrow, and its spin splittings have had only one test against measurement (Sakano et al., arXiv:1205.3005)."}, "notes": ["The bands, and so the gap, were made self-consistent with spin–orbit coupling, with no atom moved.", "Coordinates of k are in the reciprocal axes of the conventional cell.", "The remaining notes are on the crystal's structure and ground state.", "The gap in r²SCAN+rVV10 is typically 20 to 30% too narrow, by our tests.", "With spin–orbit coupling a gap in r²SCAN+rVV10 is usually too narrow, so it needn't be nearer the real one than the gap without."], "caution": "Some of these results are doubtful; see the notes after them.", "values": {"r²SCAN_gap_without_the_coupling_eV": 1.82, "r²SCAN_gap_with_the_coupling_eV": 1.68, "valence_top_at": "near k = (0, 0, 0.02)", "conduction_bottom_at": "Γ", "valence_spin_splitting_meV": 11, "valence_spin_splitting_coefficient_α_eV_Å": 0.25, "conduction_spin_splitting_meV": 0, "conduction_spin_splitting_coefficient_α_eV_Å": 0.21}, "structure": {"cell": {"a": 12.812, "b": 7.23, "c": 7.106, "beta": 121.77}, "sites": [["Na", "4c", 0.1077, 0, 0.8446], ["In", "4c", 0.1226, 0.4741, 0.3801], ["Te", "2a", 0, 0.6924, 0], ["Te", "4c", 0.249, 0.7262, 0.7238], ["Se", "2b", 0, 0.2714, 0.5]], "relaxed_in": "r²SCAN+rVV10", "starting_structure": "a calculated one from the Open Quantum Materials Database"}, "ground_state": {"method": "r²SCAN+rVV10", "program": "dft", "energy_above_hull_meV_per_atom": 29, "magnetic_order": "none"}, "notes_on_the_results": {"notes": ["Without the coupling, the valence edge at Γ has three levels within 464 meV. With it, the second pair of levels there lies 339 meV lower than the first, and the third 947 meV lower. The closest fit to one threefold level has a split-off energy of 705 meV. That doesn't count as a value, since levels so far apart may be unrelated, and fit by chance.", "Without the coupling, the conduction edge isn't a threefold level that lies clear of the other bands, so it gets no split-off energy.", "Spins at the valence edge: the band's two branches lie 11 meV apart. The edge lies 0.022 Å⁻¹ from Γ, where time reversal makes them meet, and 2.4 meV higher than the band there. Near Γ they part by 2αk, with a linear coefficient α of 0.25 eV Å across [2 0 −1] and next to nothing along it. The spins mix Rashba's pattern with Dresselhaus's. Their component along any one axis makes up at most 52% of their squared length, with each direction of k weighted by its splitting squared. But the spin–orbit field that splits the branches keeps less to one axis than the spins do, since they follow it more fully along some axes than along others. The field's share, which is the largest α² over the sum of α² along α's three principal axes, is 49%, and counts as the overall share. Rashba's pattern makes up 16% of the spins' squared length, with the same weights.", "Spins at the conduction edge: the band's two branches lie within 1 meV of each other. Near Γ they part by 2αk, with a linear coefficient α of 0.21 eV Å roughly along [1 0 1], 0.14 roughly along [0 0 1], and next to nothing at right angles to both. The spins circle round the point at right angles to k, in Rashba's pattern. Their component along any one axis makes up at most 70% of their squared length, with each direction of k weighted by its splitting squared. Rashba's pattern makes up 96% of the spins' squared length, with the same weights."]}, "run_times": {"this_property": ["r²SCAN single point, 2 runs (8 atoms): 16 s (48 k-points) and 42 s (144 k-points) on 4 vCPUs (Intel Xeon).", "r²SCAN single point with band energies, 2 runs (8 atoms, 48 k-points): 17 s (bands at 5 k-points) and 50 s (bands at 88 k-points) on 4 vCPUs (Intel Xeon).", "r²SCAN+SOC single point with band energies (8 atoms, 48 k-points, with a search for the band edges over many further k-points): 35 s on 16 vCPUs (AMD EPYC).", "Together these used 18 vCPU-minutes."]}}